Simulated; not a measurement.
{"formula": "SrZn2Ge2", "space_group": "I4/mmm", "property": "optical response and colour of a metal", "method": {"name": "r²SCAN", "program": "dft", "known_error": "In our tests on 21 metals, its reflectance near 633 nm missed the measured one by 4 percentage points in the median, but by 19 to 28 in copper, TiN and AuAl₂, and in an earlier test by 38 in VN."}, "notes": ["The spectrum is that of independent particles, without local fields or spin–orbit coupling. The free electrons' damping isn't calculated, but taken as 0.1 eV. The transitions between bands are smeared by 0.1 eV, and their lifetimes, which would smooth peaks and dips, are left out.", "The lowest plasmon is taken as the first energy at which ε₁ rises through zero with an ε₂ under 2, or under 5 if that zero is sharp. The strongest peak of energy loss can lie far higher. Over 8 eV ε₁ often grazes zero, so the plasmon can be many eV wide, and another zero could have counted. Its energy hasn't been tested against measurement.", "The remaining notes are on the crystal's structure and ground state.", "A crystal with this formula and space group has been made, but this one began from another, predicted structure, and needn't have the same arrangement of atoms."], "caution": "The crystal's structure or ground state is in some doubt; see the notes after the results.", "values": {"unscreened_plasma_energy_of_free_electrons_eV": 6.95, "least_unscreened_plasma_energy_over_polarisations_eV": 4.4, "polarisation_of_plasmon_and_onset": "across c", "lowest_plasmon_eV": 13.26, "interband_onset_eV": null, "reflectance_percent": {"450 nm": 46, "550 nm": 57, "633 nm": 66, "650 nm": 66}, "permittivity_at_633_nm": {"ε1": -6.1, "ε2": 8.5}, "dip_in_reflectance": {"wavelength_nm": 450, "reflectance_percent": 46}, "interband_ε2": {"0.5 eV": 36, "0.75 eV": 24, "1 eV": 21, "1.25 eV": 13, "1.5 eV": 11, "2 eV": 8.0, "3 eV": 14, "5 eV": 6.3}, "plasmonic_quality_−ε1/ε2_at_633_nm": 0.71, "colour_CIELAB": {"L*": 81, "a*": 4, "b*": 11, "C*": 11}, "sunlight_absorbed_by_an_opaque_piece_percent": 33, "daylight_through_a_10_nm_film_percent": 35, "width_of_hyperbolic_range_eV": 0.0, "absorption_of_a_small_sphere_in_water_um2_per_um3": {"400 to 700 nm": 19, "700 to 1350 nm": 4.4}, "mean_interband_ε2_from_800_to_2500_nm": 20}, "structure": {"cell": {"a": 4.411, "c": 10.539}, "sites": [["Sr", "2a", 0, 0, 0], ["Zn", "4e", 0, 0, 0.3828], ["Ge", "4d", 0, 0.5, 0.25]], "relaxed_in": "r²SCAN", "starting_structure": "a calculated one from the Alexandria database"}, "ground_state": {"method": "r²SCAN", "program": "dft", "energy_above_hull_meV_per_atom": 81, "magnetic_order": "none"}, "notes_on_the_results": {"notes": ["A reflectance is a flat surface's at normal incidence, and the colour is that of its mirror reflection in daylight. They and ε are means over polarisations. The film is free-standing, and the sunlight is AM1.5G. The sphere is far smaller than the wavelength, and a value for a range is a mean over photon energy. The dip is the lowest clear local minimum from 390 to 750 nm, and its place is only rough.", "The crystal is so anisotropic that the film is calculated from the whole tensor of ε, and not from its mean. The film's value is the daylight that passes through flat grains which are much wider than the wavelength, averaged over all their orientations, for unpolarised light that falls face on. A single crystal 10 nm thick would pass 33 to 42%, depending on its orientation. A film whose grains are far smaller than its thickness would pass 35%, by Bruggeman's effective medium. We haven't tested either model of the grains against a measured film, and grains of a size between them can give a value outside both.", "The free electrons' plasma energy is 6.95 eV (7.9 across c and 4.4 along c). The plasmon is given for light polarised across c, where the crystal conducts best. With the transitions between bands, the lowest plasmon lies at 13.26 eV, where that polarisation's ε₁ rises through zero and ε₂, with the free electrons' part, is 0.44.", "Up to 8 eV, the mean ε₂ of the transitions between bands has a local peak of 14 at 3.3 eV. For light polarised across c, the ε₂ of the transitions between bands is already over 1 at 0.3 eV, the lowest energy that is looked at, so no onset is given. A clear window, in which it stays under 1 just above the plasmon, is looked for only where the plasmon lies under 5 eV.", "At 633 nm, by axis, ε is −14 + 7.5i across c and 9.7 + 11i along c. Depending on the polarisation, it reflects 79% across c and 38% along c, a contrast of 42 points by the unrounded values.", "The absorption of a small sphere of it in water has no strong, clear peak between 0.5 and 5 eV, but rises to 74 μm² per μm³ by 5 eV. The sphere's plasmon needs ε₁ near −3.5 and a small ε₂.", "From 1.15 eV to 3.64 eV, ε₁ is negative for one polarisation and positive for another, and that is the widest of several such stretches. But to count as hyperbolic it has to be larger in size than ε₂ in both, and no such range is 0.05 eV wide. Within that stretch it comes nearest at 1.96 eV, where ε is −14 + 7.5i across c and 9.7 + 11i along c.", "The remaining notes are on the crystal's structure and ground state.", "The crystal lies 81 meV per atom above another structure of this formula, one built by analogy with a form of SrZn₂Sn₂, in space group P4/nmm."]}, "run_times": {"this_property": ["r²SCAN single point with independent-particle optics (5 atoms, 576 k-points, 68 bands, k·p interpolation between the k-points): 43 s on 4 vCPUs (AMD EPYC)."]}}